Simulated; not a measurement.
{"formula": "HfCoSb", "space_group": "F-43m", "property": "Raman spectrum", "method": {"name": "harmonic modes at Γ, from force constants, Born charges and Raman tensors by perturbation theory in r²SCAN, with Placzek's formula for a powder's areas at 532 nm and 300 K, off resonance", "program": "Our DFT code, with our own scripts for the modes, their symmetries and their areas", "known_error": "In our tests on 40 insulators, half of 110 measured Raman lines were met within 1.4%, and nine in ten within 7%; the line of largest area was the one that is measured strongest in 8 of 10 crystals (whose spectra we took from memory), and no efficiency was set against a measured one."}, "notes": ["Strongest means of largest area. Widths aren't calculated, and a narrow line may stand taller.", "Only a few kinds of bond are examined in naming a mode's motion, so it may also stretch others.", "Stability away from Γ wasn't calculated.", "The values leave out spin–orbit coupling.", "The remaining notes are on the crystal's structure and ground state.", "The gap in r²SCAN is typically 20 to 30% too narrow, by our tests."], "caution": "Some of these results are doubtful; see the notes after them.", "values": {"lines_allowed_by_symmetry": 2, "strongest_line_cm-1": 180, "strongest_line_percent_of_area": 51, "strongest_line_efficiency_1e-9_per_cm_per_sr": 2900, "total_efficiency_1e-9_per_cm_per_sr": 5600, "lines": [{"frequency_cm-1": 180, "symmetry": "T2", "area_percent_of_strongest": 100, "kinetic_energy_and_motion": "Sb 53%, Hf 45%"}, {"frequency_cm-1": 236, "symmetry": "T2", "area_percent_of_strongest": 96, "kinetic_energy_and_motion": "Co 82%; stretches Co–Sb"}], "optical_modes_by_where_symmetry_allows_them": {"Raman and infrared": "2T2"}, "mean_electronic_permittivity": 16.28}, "structure": {"cell": {"a": 6.028}, "sites": [["Hf", "4a", 0, 0, 0], ["Co", "4c", 0.25, 0.25, 0.25], ["Sb", "4b", 0.5, 0.5, 0.5]], "relaxed_in": "r²SCAN", "starting_structure": "a calculated one from the Open Quantum Materials Database"}, "ground_state": {"method": "r²SCAN", "program": "our DFT code", "energy_above_hull_meV_per_atom": 0, "magnetic_order": "none"}, "repeats": [{"of": "the Raman spectrum", "report": ["The force constants were calculated again, by displacements in VASP with r²SCAN, on the first calculation's structure, with no atom relaxed again. The highest mode lies at 235 cm⁻¹. The line at 180 cm⁻¹ moves to 179. Both programs then gave strengths in PBEsol, VASP from the permittivity with the atoms moved along a mode, and VASP's is 0.99 times our DFT code's for the line at 179 cm⁻¹ and 1.01 times our DFT code's for the line at 235 cm⁻¹. With the new frequencies, the strongest line is then at 179 cm⁻¹, and has an efficiency of 2854 × 10⁻⁹ per cm and steradian. Each line's motion is the first calculation's, so a different mixing of the modes of one symmetry would go unseen. A repeated strength is our DFT code's in r²SCAN, scaled by the two programs' ratio in PBEsol, so an error that our DFT code makes only in r²SCAN would go unseen."], "run_times": {"this_calculation": ["Our DFT code, PBEsol DFPT Raman tensors and χ⁽²⁾ with their ground state (3 atoms, 6×6×6 k-mesh, further k-points of its own for the field's response): 14 s on 16 vCPUs (AMD EPYC)."]}}], "notes_on_the_results": {"notes": ["The line at 236 cm⁻¹ is 96% as strong as the strongest, so a small error could make them change places.", "With a least direct gap of only 2.05 eV in r²SCAN, the Raman strengths are rough, and in our test a gap of 1.2 eV gave ZnO the wrong strongest line. They grow fast as a gap narrows, so any error in the gap shows in them, and a laser of 2.33 eV that is near the real gap, or above it, gives other strengths, by resonance.", "Polar modes are given at their transverse frequencies, with only the Raman area that is scattered within about 15 cm⁻¹ of those. Their longitudinal and oblique waves scatter at other frequencies, up to 287 cm⁻¹, and are left out of the lines, the total and the shares."]}, "run_times": {"this_property": ["Our DFT code, r²SCAN DFPT Γ-point phonons, permittivity and Born charges with their ground state (3 atoms, 7×7×7 k-mesh, further k-points of its own for the field's response): 13 s on 4 vCPUs (AMD EPYC).", "Our DFT code, r²SCAN DFPT Raman tensors and χ⁽²⁾ with their ground state (3 atoms, 6×6×6 k-mesh, further k-points of its own for the field's response): 25 s on 16 vCPUs (AMD EPYC).", "Together these used 7.5 vCPU-minutes."]}}